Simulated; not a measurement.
{"formula": "Li2BeSiO4", "space_group": "Pc", "property": "relaxed structure and formation energy", "method": {"name": "r²SCAN", "program": "dft", "known_error": "On oxides and halides in our tests, it missed measured formation enthalpies by 0.07 eV per atom and volumes by 1% on average. Its competing phases and elements may have used any of our builds. Put on one zero, their energies agreed within 0.13 meV per atom in nine of ten, but about one magnetic run in fifty ended in another state."}, "notes": ["A learned potential took the relaxation's first steps, and DFT finished it. No distortion of lower symmetry was looked for, except any that an order of spins or orbitals brings, so the crystal may be unstable against one.", "The hull is built from a list of measured and predicted phases of these elements, in the same method. Most of those were relaxed by a learned potential and then loosely by DFT, which in a few left the potential's cell as it was.", "A label such as Li1 counts that element's sites, in the structure's order.", "The formation energy is relative to bcc Li, hcp Be, diamond Si and O₂ molecules.", "The gap in r²SCAN is typically 20 to 30% too narrow, by our tests."], "structure": {"cell": {"a": 4.691, "b": 4.933, "c": 7.675, "beta": 127.68}, "sites": [["Li", "2a", 0, 0.1649, 0], ["Li", "2a", 0.2525, 0.3243, 0.7523], ["Be", "2a", 0.5118, 0.1792, 0.5012], ["Si", "2a", 0.7609, 0.3209, 0.2501], ["O", "2a", 0.1371, 0.3006, 0.2805], ["O", "2a", 0.4536, 0.1423, 0.0341], ["O", "2a", 0.6398, 0.361, 0.7197], ["O", "2a", 0.8272, 0.1995, 0.4697]], "relaxed_in": "r²SCAN", "before_relaxation": {"source": "a calculated one from the Materials Project", "space_group": "Pc", "cell": {"a": 4.677, "b": 4.923, "c": 7.648, "beta": 127.7}, "sites": [["Li", "2a", 0, 0.1644, 0], ["Li", "2a", 0.2522, 0.3246, 0.7526], ["Be", "2a", 0.5112, 0.1789, 0.5014], ["Si", "2a", 0.7603, 0.3211, 0.2503], ["O", "2a", 0.1365, 0.301, 0.2799], ["O", "2a", 0.4519, 0.1427, 0.0338], ["O", "2a", 0.6391, 0.3607, 0.7204], ["O", "2a", 0.8283, 0.1991, 0.4706]]}}, "values": {"formation_energy_eV_per_atom": -2.831, "energy_above_hull_meV_per_atom": 0, "cohesive_energy_eV_per_atom": 5.7, "band_gap_eV": 6.92, "gap_is_direct": false, "least_direct_gap_eV": 7.18, "density_g_per_cm3": 2.72, "volume_Å3_per_atom": 8.78, "magnetic_order": "none", "dimensions_of_bonding": 3, "is_polar": true, "nearest_neighbours_Å": {"Si–O": 1.63, "Be–O": 1.64, "Li–O": 1.93}, "neighbours": {"Li1 and Li2": "4 O at 1.93 to 1.99 Å [LiO₄ tetrahedron, angles 105 to 124°]", "Be": "4 O (2 at 1.64, 1 at 1.65 and 1 at 1.66 Å) [BeO₄ tetrahedron]", "Si": "4 O (1 at 1.63 and 3 at 1.64 Å) [SiO₄ tetrahedron]", "O1, O2, O3 and O4": "1 Si at 1.63 to 1.64 Å, 1 Be at 1.64 to 1.66 Å and 2 Li at 1.93 to 1.99 Å"}, "shortest_distances_of_other_pairs_Å": {"Li–Si": 2.84, "Li–Be": 2.85, "Li–Li": 2.86, "Be–Si": 2.88}, "lowest_mixture_of_other_formulas": [{"formula": "Li2SiO3", "space_group": "Cmc2_1", "share_of_atoms": 0.75, "formation_energy_eV_per_atom": -2.734, "structure_is_from": "the Materials Project"}, {"formula": "BeO", "space_group": "P6_3mc", "share_of_atoms": 0.25, "formation_energy_eV_per_atom": -2.978, "structure_is_from": "the Materials Project"}], "energy_above_that_mixture_meV_per_atom": -36}, "measured": ["Measured: density 2.69 g/cm³ (liberite, from X-ray cell).", "Measured: density 2.69 g/cm³ (liberite).", "Measured: volume 8.88 Å³/atom (diffraction)."], "notes_on_the_results": {"notes": ["Through its 4 O, each Li shares corners with 4 Li (Li–O–Li 93 to 97°), 4 Be and 4 Si. Through its 4 O, Be shares corners with 8 Li and 4 Si. Through its 4 O, Si shares corners with 8 Li and 4 Be.", "Another structure of this formula, one from the Materials Project in space group C222_1, lies 7 meV per atom above the crystal.", "The relaxed crystal is itself among the listed phases, one from the Materials Project, and the Materials Project or the COD lists a sample in its space group.", "No moments survive from a start with parallel spins.", "The band gap is indirect, from the zone-boundary point k = (0.5, 0, −1) to Γ. The least direct gap lies at Γ. Here k is in the reciprocal axes of the conventional cell."]}, "run_times": {"relaxation_and_ground_state": ["r²SCAN single point, 2 runs (16 atoms): 13 s (72 k-points, spin-polarised) and 15 s (256 k-points) on 4 vCPUs (AMD EPYC).", "r²SCAN relaxation (16 atoms, 72 k-points, 5 steps): 9 s on 16 vCPUs (AMD EPYC).", "r²SCAN single point with band energies (16 atoms, 72 k-points, bands at 133 k-points): 11 s on 16 vCPUs (AMD EPYC).", "r²SCAN single point with band energies (16 atoms, 72 k-points, bands at 20 k-points): 8 s on 4 vCPUs (AMD EPYC).", "Together these used 7.7 vCPU-minutes."]}}